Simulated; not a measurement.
{"formula": "FeNi3Pd", "space_group": "P-1", "property": "Bader charges", "method": {"name": "r²SCAN, with Bader's analysis of the density", "program": "our DFT code", "known_error": "In our tests on over 100 crystals, our DFT code's and VASP's mean charges of an element differed by 0.01 e in the median, and by about 0.3 e at most, in perchlorates, where our DFT code's match a calculation with all the electrons."}, "notes": ["Sites are numbered by element in the order of the structure's list, and are given only where an element's atoms differ by 0.05 e or more.", "A Bader charge is not an oxidation state: in a salt it's usually smaller, and in an alloy it also counts how the atoms share the space.", "Our own script averages the atoms' charges, and gives any maximum of the density on a bond between two like atoms of a non-metal or metalloid to those atoms.", "Electrons between the atoms, as in an electride, count as an atom's unless the density has a maximum there.", "The remaining notes are on the crystal's structure and ground state.", "r²SCAN puts the magnetic metals Cr, Fe and Co too low in energy beside many of their compounds, so one that has been made can seem unstable, most of all where that element is among its competing phases.", "r²SCAN can give a metal moments that are too large, or that the real one lacks, and can choose the wrong order."], "structure": {"cell": {"a": 4.411, "b": 5.165, "c": 5.653, "alpha": 76.83, "beta": 75.74, "gamma": 73.37}, "sites": [["Fe", "2i", 0.2189, 0.2931, 0.587], ["Ni", "2i", 0.199, 0.7982, 0.5913], ["Ni", "2i", 0.4038, 0.5944, 0.2103], ["Ni", "2i", 0.4064, 0.0942, 0.2101], ["Pd", "1a", 0, 0, 0], ["Pd", "1c", 0, 0.5, 0]], "relaxed_in": "r²SCAN", "starting_structure": "a calculated one from the Alexandria database"}, "values": {"mean_charges_e": {"Fe": 0.53, "Ni": -0.05, "Pd": -0.39}, "charges_of_unlike_sites_e": {"Ni1": -0.1, "Ni2": -0.04, "Ni3": 0.0}, "mean_basin_volumes_Å3": {"Fe": 10.4, "Ni": 11.2, "Pd": 14.8}}, "ground_state": {"method": "r²SCAN", "program": "our DFT code", "energy_above_hull_meV_per_atom": 73, "magnetic_order": "ferromagnetic"}, "run_times": {"this_property": ["Our DFT code, r²SCAN single point with Bader charges (10 atoms, 704 k-points, spin-polarised): 2.8 min on 16 vCPUs (Intel Xeon)."]}}